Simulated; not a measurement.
{"formula": "BaV2MoO8", "space_group": "C2/m", "property": "effective masses", "method": {"name": "r²SCAN+U without spin–orbit coupling or phonons, as the bare bands' conductivity masses, averaged over each edge's carriers at 300 K", "program": "The DFT code and BoltzTraP2 26.3.1"}, "notes": ["A carrier's mass is the harmonic mean over directions.", "The distance to the next band is the least at one k-point, among the states within 0.1 eV of the edge.", "The moments are held in their order, which a real crystal may have lost at 300 K. Another order, even of nearly the same energy, can halve or double a heavy mass.", "Values are capped at 50 mₑ. A heavier mass is only rough, and the interpolation's noise can make it far too light.", "These masses can depend strongly on the U, and with the same U two codes differed by a quarter in one of our tests. Real carriers in such a crystal may hop as small polarons, which are left out.", "The remaining notes are on the crystal's structure and ground state.", "The gap in r²SCAN+U may be too narrow, but a U on Mo or W can also open a gap in a crystal that is really a metal.", "r²SCAN+U can choose the wrong magnetic order, or give one to a crystal that really has none.", "With a U, an order of the d orbitals can distort a crystal far more than it really does."], "caution": "Some of these results are doubtful; see the notes after them.", "structure": {"cell": {"a": 9.639, "b": 5.523, "c": 7.252, "beta": 90.75}, "sites": [["Ba", "2a", 0, 0, 0], ["V", "4i", 0.3329, 0, 0.7469], ["Mo", "2c", 0, 0, 0.5], ["O", "4i", 0.1606, 0, 0.6728], ["O", "4i", 0.3357, 0, 0.9737], ["O", "8j", 0.0833, 0.2417, 0.3258]], "relaxed_in": "r²SCAN+U (U = 1 eV on V and 2.7 eV on Mo)", "starting_structure": "a calculated one from the Alexandria database"}, "values": {"electron_mass_mₑ": 14, "electron_masses_by_direction_mₑ": {"along b": 6.0, "at 2° from a": 24, "at 2° from the normal to the ab plane": "over 50"}, "electron_density_of_states_mass_mₑ": 11, "effective_density_of_conduction_states_at_300_K_per_cm3": 9.2e+20, "distance_to_the_next_conduction_band_of_its_spin_eV": 0.62, "hole_mass_mₑ": 4.6, "hole_masses_by_direction_mₑ": {"along b": 2.0, "at 3° from a": 7.7, "at 3° from the normal to the ab plane": "over 50"}, "hole_density_of_states_mass_mₑ": 11, "effective_density_of_valence_states_at_300_K_per_cm3": 8.8e+20, "distance_to_the_next_valence_band_of_its_spin_eV": 0.05}, "ground_state": {"method": "r²SCAN+U", "program": "dft", "energy_above_hull_meV_per_atom": 25, "magnetic_order": "antiferromagnetic"}, "notes_on_the_results": {"notes": ["Electrons: 6.02 mₑ along b, 23.5 at 2° from a and 200 at 2° from the normal to the ab plane, with a harmonic mean of 14.0. Their density-of-states mass, with all bands and valleys, is 11.1 mₑ. At the edge's own wavevector, the next band of its spin lies 0.74 eV higher. Among the states within 0.1 eV of the edge, that vertical distance falls to about 0.62 eV.", "Holes: 1.96 mₑ along b, 7.73 at 3° from a and 120 at 3° from the normal to the ab plane, with a harmonic mean of 4.63. Their density-of-states mass, with all bands and valleys, is 10.7 mₑ. At the edge's own wavevector, the next band of its spin lies 0.15 eV lower. Among the states within 0.1 eV of the edge, that vertical distance falls to about 0.05 eV.", "The magnetic cell is twice as large as the crystal's primitive cell. That folds the bands, so the next band can be the same one, brought from another wavevector.", "The remaining notes are on the crystal's structure and ground state.", "The crystal's relaxation began in space group P-3m1 with 12 atoms in the primitive cell, and didn't keep that symmetry."], "on_the_method": {"known_error": "We have no test on magnets or on bands as narrow as its electrons' and holes', whose masses depend strongly on the functional and the U, and whose real carriers often hop as small polarons."}}, "run_times": {"this_property": ["r²SCAN+U single point with band energies, 5 runs (24 atoms, 144 k-points, spin-polarised): from 32 s (bands at 40 k-points) to 1.8 min (bands at 320 k-points) on 16 vCPUs (AMD EPYC), summing to 7.0 min.", "BoltzTraP2, band interpolation and Boltzmann transport (24 atoms, 6 bands, 555 irreducible k-points): 5 s on 4 vCPUs (AMD EPYC).", "Together these used 1.9 vCPU-hours."]}}